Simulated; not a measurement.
{"formula": "Ni6RhPt", "space_group": "P4/mmm", "property": "orbital make-up of the electronic states", "method": {"name": "r²SCAN, with Löwdin's projections of the states", "program": "our DFT code", "known_error": "In our tests on 61 crystals, our DFT code and VASP agreed within 0.05 eV on a centre and 1 point on a share nine times in ten, but another choice of orbitals often changes a share by 10 to 60% of itself, and typically moves a centre by 0.1 eV, or by 0.3 for an early metal's d and 0.7 for a metal's p."}, "notes": ["Our DFT code projects the states on free atoms' orbitals, made orthogonal by Löwdin's method, and our own script averages over energy, so counts and shares are approximate.", "A shell's centre is the mean energy of the middle 80% of its filled states, over all its element's atoms, and its marks are the means around their 10% and 90% points. Its count includes its share of the bonds, so a formally empty shell has one too.", "Energies are from the Fermi level, and states are counted down to −12 eV. A shell may have gaps between its marks, so its centre is a mean and needn't be a level. Weight in a distant band can pull a mark far out, and the centre too.", "Densities of states are of both spins, and are converged to about 5%, except beside narrow peaks and in dips. Those at the Fermi level are averaged over about 0.1 eV, so beside a steep edge they take in its tail.", "The rest of the states lies in shells that aren't named, such as most elements' outer s, or in no orbital, as between the atoms. Most metals' empty p shells aren't projected on, so their neighbours' counts and shares take in part of that weight.", "These states are calculated without spin–orbit coupling, which would split Pt 5d.", "The remaining notes are on the crystal's structure and ground state.", "The magnetic orders were compared without spin–orbit coupling, which is strong on Rh, and can change which is lowest.", "r²SCAN can give a metal moments that are too large, or that the real one lacks, and can choose the wrong order."], "structure": {"cell": {"a": 3.608, "c": 7.204}, "sites": [["Ni", "1a", 0, 0, 0], ["Ni", "1b", 0, 0, 0.5], ["Ni", "4i", 0, 0.5, 0.2466], ["Rh", "1c", 0.5, 0.5, 0], ["Pt", "1d", 0.5, 0.5, 0.5]], "relaxed_in": "r²SCAN", "starting_structure": "a calculated one from the Alexandria database"}, "values": {"filled_shells": {"Ni 3d": {"electrons_per_atom": 8.7, "centre_eV": -2.32, "lower_mark_eV": -4.5, "upper_mark_eV": -0.7}, "Rh 4d": {"electrons_per_atom": 8.4, "centre_eV": -3.06, "lower_mark_eV": -5.3, "upper_mark_eV": -0.7}, "Pt 5d": {"electrons_per_atom": 9.1, "centre_eV": -3.93, "lower_mark_eV": -5.8, "upper_mark_eV": -1.0}}, "states_at_the_fermi_level_per_eV_per_atom": 1.17, "mean_states_per_eV_per_atom_in_ranges_from_the_fermi_level": {"−1.5 to 0 eV": 1.64, "−0.3 to 0 eV": 1.02, "0 to 0.3 eV": 1.29, "0 to 1.5 eV": 0.71}, "shares_at_the_fermi_level_percent": {"Ni 3d": 77, "Rh 4d": 9, "Pt 5d": 6, "the rest": 8}, "states_at_the_fermi_level_per_eV_per_atom_of_its_element": {"Ni 3d": 1.21, "Rh 4d": 0.81, "Pt 5d": 0.58}}, "ground_state": {"method": "r²SCAN", "program": "our DFT code", "energy_above_hull_meV_per_atom": 7, "magnetic_order": "ferromagnetic"}, "notes_on_the_results": {"notes": ["Within 1.5 eV of the Fermi level the density of states, per eV and atom and averaged over about 0.1 eV, is highest (2.75) at the lower end of that range. Within 1.5 eV of the Fermi level it is lowest (0.25) at the upper end of that range."]}, "run_times": {"this_property": ["Our DFT code, r²SCAN single point with density of states (8 atoms, 500 k-points, 2,916-point k-mesh for the density of states, spin-polarised): 38 s on 16 vCPUs (AMD EPYC)."]}}